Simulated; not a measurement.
{"material": "amorphous SiO₂/largely crystalline HfO₂ with an oxide layer of 75% Tc and 25% B", "family": "dipole layers between amorphous silica and largely crystalline hafnia", "design": {"dopant": "B", "codopant": "Tc", "share": 75}, "added_cations_1e14_per_cm2": {"B": 1.81, "Tc": 5.44}, "method": "Learned potentials made this structure. NEP89 quenched the two films, and PET-MAD relaxed them, and then, with every mass set to 25 u, melted the middle of the stack at 5000 K, held it at 3200 K for 4.5 ps, cooled it to 1400 K in 9 ps and then to 100 K, and relaxed it. r²SCAN at 500 eV (PAW, Γ point, dipole correction) then relaxed it for up to 12 steps, towards 0.12 eV/Å. Atoms tagged 0 stayed where the potentials put them, and those tagged 2 moved as one body. The undoped stacks' and crystalline oxides' values were calculated beforehand in the DFT code, with the same PAW files. A threshold shift is the vacuum step of a blank, which is the same stack with a layer of HfO₂, less this stack's. In trials with Tc alone, no chain of bonds joined the silica to the hafnia in 8 of 11 cells. The shift of such a cell is that of two separate faces with the oxide between them, and not of a bonded gate stack.", "check_against_measurements": "This method missed its check: for six elements, differences between mean shifts were 0.32 V off, where 0.25 was allowed and predicting no change gives 0.44. That supports a large change's direction, and not its size. The other quantities are unchecked. No measured shift was compared for B. No measured shift was compared for Tc.", "limits": "There is no silicon channel, gate metal or fixed charge, and the layer was put at the interface by hand. The potentials have no explicit long-range electrostatics. PET-MAD's energies favour large dipoles more than r²SCAN's do, so it probably exaggerates differences between layers. The slab's free faces can set its gap. The melt's height is fixed by an assumed volume for each oxide, which the added thickness mostly repeats.", "note": "This is one small glass. Its step scatters from glass to glass by 0.6 to 1.2 V, depending on the layer, so only the mean of many is a prediction. A state's shares are as the DFT code divides it among the atoms, and another division would give other shares.", "zero_of_the_shifts": "The blank only adds HfO₂ to HfO₂, which should shift nothing, yet its vacuum step lies 0.26 ± 0.05 V from that of the stack with no layer, for an unknown cause. So the zero of these shifts is unsure by about that much, and those from the blank were mostly more negative than the measured ones.", "r2SCAN": {"vacuum_step_hafnia_less_silica_eV": -0.861, "slab_gap_eV": 1.405, "highest_filled_state_shares": {"O": 0.95, "Si": 0.0, "Hf": 0.05, "Tc": 0.0, "B": 0.0}, "lowest_empty_state_shares": {"O": 0.48, "Si": 0.0, "Hf": 0.02, "Tc": 0.5, "B": 0.0}, "threshold_shift_V": -0.369, "largest_force_left_eV_per_angstrom": 0.103, "dopants": {"B": {"effective_coordination_number": 2.88, "oxygen_bond_angstrom": 1.365, "share_of_its_oxygens_on_Si": 0.5, "share_of_its_oxygens_on_Hf": 0.33}, "Tc": {"effective_coordination_number": 3.86, "oxygen_bond_angstrom": 1.722, "share_of_its_oxygens_on_Si": 0.04, "share_of_its_oxygens_on_Hf": 0.42}}, "Si_O_Si_bridges": 46, "oxygens_on_one_Si": 4, "O_O_bonds": 0}, "structure_from_the_learned_potentials": {"cell_angstrom": [10.5, 10.5, 32.0], "elements": "O Si O O Si Si O O O O O Si O Si O Si O O Si O O O O Si Si O Si O Si O Si O O O Si Si O O Si O O O Si O Si O Si Si Si O O O Si Si O O O Si O O O O O O O Si O O O O O O O O O Hf Hf O O O O O O O O Hf O O O O O O O Hf O O O O O O Hf Hf O O O O Hf O Hf Hf O O O Hf Hf O O O O Hf O O O Hf O Hf O O O Hf Hf Hf O Hf O Hf O Hf Hf Hf Hf O O Hf O O Tc O O O O Tc O Tc O O O O B O O O Tc Tc Tc O O O O B O O O O O O", "tags": "10000011001001100010110110111100101010111001000100110000111000100000101021221112222212211222121221111221111112211112122111212222222222111122111111111111111111111111111111111111", "positions_angstrom": [[8.359, 9.462, 9.88], [5.124, 1.172, 6.481], [5.323, 3.706, 8.819], [8.865, 1.651, 6.184], [7.66, 2.62, 6.703], [10.136, 1.412, 7.154], [7.532, 1.04, 12.642], [3.649, 0.688, 10.589], [8.237, 4.099, 6.45], [4.528, 6.225, 8.825], [0.384, 6.963, 12.674], [8.641, 9.618, 8.311], [7.549, 8.554, 5.459], [3.444, 1.397, 12.074], [3.161, 2.99, 12.245], [0.167, 6.698, 8.845], [8.772, 8.165, 7.609], [3.753, 8.69, 9.286], [2.906, 10.035, 9.679], [9.89, 0.076, 8.032], [10.375, 3.938, 10.577], [4.877, 1.092, 12.777], [0.75, 8.021, 8.049], [9.503, 6.894, 11.756], [1.009, 0.338, 11.485], [2.434, 0.303, 8.345], [7.275, 8.673, 10.804], [8.234, 7.899, 11.882], [3.412, 4.521, 11.78], [3.253, 4.438, 10.187], [5.025, 7.752, 8.869], [9.002, 6.321, 5.64], [6.132, 1.772, 10.542], [10.246, 2.674, 8.182], [8.957, 1.419, 12.038], [6.013, 2.256, 9.016], [10.053, 0.211, 12.193], [3.163, 4.462, 7.422], [10.254, 2.51, 9.817], [0.628, 4.627, 13.062], [6.231, 9.707, 11.468], [3.552, 1.296, 6.101], [1.809, 5.321, 7.119], [2.104, 0.684, 12.645], [9.44, 5.14, 6.669], [1.423, 5.681, 8.672], [2.34, 0.419, 6.735], [9.895, 4.154, 12.133], [8.935, 7.883, 6.0], [7.305, 10.165, 7.586], [1.602, 9.607, 10.592], [9.389, 2.786, 12.797], [4.047, 4.688, 8.814], [1.264, 8.144, 6.5], [5.156, 1.198, 8.119], [0.493, 4.634, 6.399], [6.293, 7.753, 9.903], [6.16, 0.777, 11.839], [8.921, 1.798, 10.446], [9.471, 5.82, 8.146], [0.996, 1.225, 6.329], [10.416, 8.448, 5.596], [8.869, 5.412, 12.032], [2.024, 6.709, 6.253], [6.22, 2.295, 5.991], [6.49, 9.203, 6.538], [7.465, 2.416, 8.307], [5.609, 8.139, 7.394], [10.139, 7.1, 10.284], [2.268, 9.375, 6.212], [0.955, 1.592, 10.417], [5.518, 10.246, 5.803], [4.385, 4.991, 26.491], [9.2, 9.594, 15.94], [6.869, 10.24, 24.723], [8.344, 3.24, 26.11], [9.404, 6.984, 22.492], [5.681, 8.118, 22.785], [0.023, 5.004, 22.812], [1.619, 3.237, 24.724], [4.387, 8.489, 26.487], [6.866, 3.241, 24.728], [9.592, 3.248, 24.523], [4.387, 1.49, 26.488], [5.102, 7.315, 17.754], [5.754, 4.991, 25.018], [4.344, 10.242, 24.531], [8.403, 8.762, 22.227], [10.346, 3.52, 20.647], [1.619, 6.736, 24.727], [1.945, 1.485, 26.538], [9.639, 1.492, 26.476], [7.485, 2.803, 19.705], [0.506, 4.987, 25.009], [5.28, 5.178, 19.416], [7.199, 8.491, 26.539], [1.944, 4.984, 26.539], [8.536, 1.227, 22.096], [2.879, 6.405, 20.734], [6.063, 0.18, 16.292], [4.017, 3.3, 22.441], [0.509, 8.486, 25.007], [4.341, 6.742, 24.532], [5.202, 3.023, 20.749], [6.596, 10.372, 20.537], [10.469, 6.698, 20.808], [6.744, 1.626, 21.315], [1.241, 8.675, 15.662], [9.168, 6.788, 19.266], [0.509, 1.486, 25.006], [7.2, 1.489, 26.538], [4.913, 2.251, 17.941], [7.801, 8.1, 19.308], [9.95, 10.215, 22.27], [1.443, 5.081, 21.196], [1.945, 8.488, 26.538], [5.593, 1.773, 22.923], [6.868, 6.74, 24.728], [1.622, 10.237, 24.721], [4.042, 3.633, 19.102], [10.214, 3.694, 17.152], [8.277, 5.064, 19.046], [9.638, 4.992, 26.484], [9.54, 3.039, 22.473], [9.639, 8.488, 26.479], [8.345, 6.738, 26.111], [4.339, 3.245, 24.533], [9.592, 6.741, 24.522], [7.197, 4.99, 26.541], [3.09, 3.236, 26.117], [8.345, 10.238, 26.108], [5.756, 1.489, 25.016], [9.595, 10.24, 24.522], [3.092, 10.236, 26.114], [0.274, 8.424, 22.944], [6.812, 4.703, 20.66], [0.314, 1.514, 22.941], [4.14, 6.765, 22.379], [3.091, 6.736, 26.117], [5.757, 8.49, 25.016], [6.766, 8.511, 21.021], [7.697, 3.65, 22.114], [9.982, 7.322, 17.413], [9.273, 3.206, 19.012], [0.467, 9.893, 18.126], [4.185, 10.306, 21.245], [4.675, 0.641, 17.123], [3.205, 5.355, 18.223], [4.339, 10.007, 18.328], [1.572, 10.255, 21.618], [4.444, 5.169, 15.107], [3.062, 10.265, 22.473], [5.364, 5.057, 22.494], [5.662, 5.158, 13.944], [2.509, 5.771, 12.363], [2.774, 4.965, 22.77], [4.93, 4.928, 12.248], [2.326, 3.146, 17.695], [1.195, 5.835, 12.74], [2.694, 7.924, 18.585], [2.71, 3.516, 20.632], [4.967, 7.537, 20.418], [1.27, 4.501, 17.411], [10.483, 8.883, 16.732], [3.983, 6.912, 18.922], [7.801, 6.386, 21.292], [0.723, 5.31, 18.892], [6.499, 6.609, 14.012], [1.55, 5.44, 16.06], [10.154, 0.12, 19.103], [9.765, 1.326, 18.693], [3.048, 8.557, 22.981], [6.721, 3.896, 14.273], [3.366, 0.716, 16.058], [3.004, 1.477, 22.994], [9.934, 10.008, 20.25]]}, "structure_after_r2SCAN": {"cell_angstrom": [10.5, 10.5, 32.0], "elements": "O Si O O Si Si O O O O O Si O Si O Si O O Si O O O O Si Si O Si O Si O Si O O O Si Si O O Si O O O Si O Si O Si Si Si O O O Si Si O O O Si O O O O O O O Si O O O O O O O O O Hf Hf O O O O O O O O Hf O O O O O O O Hf O O O O O O Hf Hf O O O O Hf O Hf Hf O O O Hf Hf O O O O Hf O O O Hf O Hf O O O Hf Hf Hf O Hf O Hf O Hf Hf Hf Hf O O Hf O O Tc O O O O Tc O Tc O O O O B O O O Tc Tc Tc O O O O B O O O O O O", "tags": "10000011001001100010110110111100101010111001000100110000111000100000101021221112222212211222121221111221111112211112122111212222222222111122111111111111111111111111111111111111", "positions_angstrom": [[8.357, 9.463, 9.88], [5.124, 1.172, 6.481], [5.323, 3.706, 8.819], [8.865, 1.651, 6.184], [7.66, 2.62, 6.703], [10.136, 1.412, 7.154], [7.536, 1.035, 12.62], [3.645, 0.678, 10.595], [8.237, 4.099, 6.45], [4.528, 6.225, 8.825], [0.374, 6.956, 12.667], [8.641, 9.618, 8.311], [7.549, 8.554, 5.459], [3.442, 1.39, 12.085], [3.165, 2.984, 12.239], [0.167, 6.698, 8.845], [8.772, 8.165, 7.609], [3.753, 8.69, 9.286], [2.906, 10.032, 9.678], [9.89, 0.076, 8.032], [10.376, 3.939, 10.576], [4.882, 1.085, 12.763], [0.75, 8.021, 8.049], [9.496, 6.885, 11.749], [1.011, 0.335, 11.469], [2.434, 0.303, 8.345], [7.275, 8.668, 10.798], [8.228, 7.89, 11.874], [3.4, 4.511, 11.769], [3.242, 4.432, 10.178], [5.025, 7.752, 8.869], [9.002, 6.321, 5.64], [6.129, 1.771, 10.539], [10.246, 2.674, 8.182], [8.963, 1.409, 12.027], [6.013, 2.256, 9.016], [10.055, 0.2, 12.167], [3.163, 4.462, 7.422], [10.257, 2.512, 9.816], [0.62, 4.621, 13.06], [6.231, 9.702, 11.461], [3.552, 1.296, 6.101], [1.809, 5.321, 7.119], [2.094, 0.682, 12.635], [9.44, 5.14, 6.669], [1.423, 5.681, 8.672], [2.34, 0.419, 6.735], [9.891, 4.145, 12.131], [8.935, 7.883, 6.0], [7.305, 10.165, 7.586], [1.597, 9.601, 10.58], [9.402, 2.77, 12.788], [4.047, 4.688, 8.814], [1.264, 8.144, 6.5], [5.156, 1.198, 8.119], [0.493, 4.634, 6.399], [6.293, 7.75, 9.899], [6.162, 0.77, 11.829], [8.924, 1.798, 10.438], [9.471, 5.82, 8.146], [0.996, 1.225, 6.329], [10.416, 8.448, 5.596], [8.864, 5.403, 12.026], [2.024, 6.709, 6.253], [6.22, 2.295, 5.991], [6.49, 9.203, 6.538], [7.465, 2.416, 8.307], [5.609, 8.139, 7.394], [10.13, 7.094, 10.279], [2.268, 9.375, 6.212], [0.958, 1.592, 10.408], [5.518, 10.246, 5.803], [4.238, 5.71, 25.738], [9.258, 10.223, 15.02], [6.723, 10.959, 23.971], [8.198, 3.959, 25.357], [9.284, 7.702, 21.739], [5.543, 8.844, 22.025], [-0.112, 5.724, 22.068], [1.473, 3.956, 23.972], [4.24, 9.208, 25.735], [6.72, 3.96, 23.975], [9.445, 3.968, 23.77], [4.241, 2.209, 25.735], [4.982, 7.955, 16.981], [5.608, 5.71, 24.265], [4.198, 10.961, 23.778], [8.283, 9.486, 21.456], [10.199, 4.247, 19.89], [1.473, 7.456, 23.974], [1.798, 2.204, 25.785], [9.493, 2.211, 25.724], [7.38, 3.528, 18.96], [0.359, 5.706, 24.257], [5.147, 5.883, 18.676], [7.052, 9.21, 25.786], [1.797, 5.704, 25.787], [8.41, 1.95, 21.322], [2.731, 7.136, 19.994], [6.218, 1.14, 15.544], [3.888, 4.006, 21.695], [0.362, 9.205, 24.254], [4.194, 7.461, 23.779], [5.072, 3.737, 19.999], [6.459, 11.094, 19.787], [10.342, 7.407, 20.052], [6.612, 2.347, 20.558], [1.3, 9.292, 15.02], [9.024, 7.525, 18.526], [0.363, 2.205, 24.254], [7.053, 2.208, 25.785], [4.812, 2.912, 17.294], [7.665, 8.827, 18.547], [9.83, 10.941, 21.506], [1.325, 5.8, 20.47], [1.798, 9.207, 25.785], [5.459, 2.484, 22.164], [6.722, 7.459, 23.975], [1.475, 10.956, 23.969], [3.907, 4.348, 18.369], [10.11, 4.415, 16.324], [8.156, 5.795, 18.27], [9.491, 5.711, 25.731], [9.399, 3.759, 21.722], [9.493, 9.208, 25.726], [8.199, 7.457, 25.358], [4.193, 3.964, 23.78], [9.446, 7.46, 23.77], [7.051, 5.709, 25.788], [2.943, 3.955, 25.364], [8.199, 10.957, 25.355], [5.61, 2.208, 24.264], [9.449, 10.96, 23.77], [2.945, 10.955, 25.361], [0.134, 9.14, 22.188], [6.687, 5.429, 19.913], [0.177, 2.239, 22.185], [4.005, 7.494, 21.628], [2.945, 7.455, 25.364], [5.611, 9.209, 24.263], [6.645, 9.243, 20.275], [7.558, 4.374, 21.368], [9.873, 8.04, 16.657], [9.143, 3.948, 18.251], [0.326, 10.626, 17.334], [4.033, 11.001, 20.501], [4.765, 1.364, 16.358], [3.044, 6.076, 17.506], [4.518, 10.608, 17.449], [1.435, 10.964, 20.897], [4.56, 5.017, 15.088], [2.932, 10.976, 21.746], [5.223, 5.783, 21.729], [5.726, 5.172, 13.88], [2.503, 5.754, 12.358], [2.63, 5.671, 22.039], [4.935, 4.923, 12.221], [2.21, 3.844, 16.933], [1.19, 5.831, 12.747], [2.613, 8.692, 17.851], [2.578, 4.24, 19.883], [4.848, 8.238, 19.66], [1.153, 5.194, 16.647], [10.457, 9.556, 15.963], [3.866, 7.63, 18.175], [7.68, 7.118, 20.52], [0.579, 5.992, 18.112], [6.419, 6.696, 13.964], [1.508, 6.143, 15.312], [10.027, 0.861, 18.329], [9.659, 2.074, 17.923], [2.912, 9.255, 22.237], [6.913, 4.01, 14.125], [3.48, 1.414, 15.26], [2.874, 2.21, 22.227], [9.816, 10.734, 19.469]]}, "run_times": ["melt and quench of 2 cells with the learned potential PET-MAD, 64 runs (176 atoms): 3,810 to 7,221 s each on 4 vCPUs (AMD EPYC).", "r²SCAN relaxation, 127 runs (176 atoms): 197 to 989 s each on 16 vCPUs (AMD EPYC, Intel Xeon).", "HSE06 single point, 3 runs (176 atoms): 1,290 to 1,454 s each on 16 vCPUs (AMD EPYC, Intel Xeon)."]}